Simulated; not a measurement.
{"formula": "BaSr2AlO4F", "space_group": "I4/mcm", "property": "surface energy and band edges", "of": {"face": "(1 0 0)", "termination": "Sr, with 2 O at 0.21 Å beneath it as cut"}, "method": {"name": "r²SCAN on a slab, with HSE06 for the band edges that are marked so", "program": "dft", "known_error": "In our tests on ten faces, ionisation energies were on average 0.4 eV off in HSE06 and 0.8 in r²SCAN, and up to 1.1 and 1.7 too low (MgO), and seven faces' affinities 0.3 and 0.4 eV off on average, and up to 0.9 and 1.2; the surface energy is untested."}, "notes": ["The cut breaks 10.3 Ba–O (2.91 Å), 10.3 Sr–O (2.50 Å) and 5.2 Sr–F (2.57 Å) bonds per nm², for the two new faces together.", "The slab is bare and stoichiometric. A learned potential (PET-OMat) chose its cut and starting positions, from which r²SCAN relaxed it, with its middle held. A reconstruction may have been missed.", "The remaining notes are on the crystal's structure and ground state.", "The gap in r²SCAN is typically 20 to 30% too narrow, by our tests."], "structure": {"cell": {"a": 6.901, "c": 11.206}, "sites": [["Ba", "4a", 0, 0, 0.25], ["Sr", "8h", 0.1688, 0.6688, 0], ["Al", "4b", 0, 0.5, 0.25], ["O", "16l", 0.1385, 0.6385, 0.3535], ["F", "4c", 0, 0, 0]], "relaxed_in": "r²SCAN", "starting_structure": "a calculated one from the Materials Cloud three-dimensional crystals database, as copied in the data set Massive Atomic Diversity", "slab": {"atoms": 90, "thickness_A": 17.3, "surface_cell": {"a": 6.9, "b": 11.21, "gamma": 90.0}}}, "values": {"surface_energy_J_per_m2": 1.05, "ionisation_energy_eV": 4.16, "electron_affinity_eV": -1.02, "ionisation_energy_hse06_eV": 4.86, "electron_affinity_hse06_eV": -1.25, "tensile_surface_stress_averaged_over_directions_N_per_m": 0.4, "outer_atoms_move_out_from_slab_middle_A": {"Sr": -0.08}}, "ground_state": {"method": "r²SCAN", "program": "dft", "energy_above_hull_meV_per_atom": 0, "magnetic_order": "none"}, "notes_on_the_results": {"notes": ["The slab's lowest empty level lies 1.7 eV below the crystal's conduction band. It isn't counted as a state of the face, since it is bound by under 0.7 eV, if at all, and so probably spreads into the vacuum."]}, "run_times": {"this_property": ["The learned potential PET-OMat, first guess at the structure, which DFT may not use (18 atoms): 13 s on 4 vCPUs (Intel Xeon).", "The learned potential PET-OMat, screening and relaxations of candidate slabs, 3 runs (at most 128 atoms): from 1.7 min (1 face) to 6.0 min (13 faces) on 16 vCPUs, summing to 10 min.", "r²SCAN relaxation in a fixed cell (54 atoms, 6 k-points, cell with vacuum, 5 steps): 38 s on 4 vCPUs (Intel Xeon 6975P-C).", "r²SCAN relaxation in a fixed cell, 7 runs (6 k-points, cell with vacuum): from 32 s (54 atoms, 5 steps) to 95 s (90 atoms, 6 steps) on 16 vCPUs (Intel Xeon), summing to 7.2 min.", "r²SCAN single point, 5 runs: from 15 s (36 atoms, 30 k-points) to 72 s (54 atoms, 4 k-points, cell with vacuum) on 4 vCPUs, summing to 3.3 min.", "r²SCAN single point, 9 runs (cell with vacuum): from 13 s (54 atoms, 4 k-points) to 79 s (108 atoms, 6 k-points) on 16 vCPUs, summing to 6.5 min.", "r²SCAN single point (72 atoms, 6 k-points, cell with vacuum): 4 s on one H100 GPU.", "r²SCAN single point with band energies, 4 runs (cell with vacuum): from 77 s (90 atoms, 6 k-points, bands at 14 k-points) to 3.9 min (108 atoms, 6 k-points, bands at 17 k-points) on 16 vCPUs (Intel Xeon), summing to 9.8 min.", "r²SCAN single point with band energies (18 atoms, 3×3×3 k-mesh, bands at 1 k-point): 9 s on 4 vCPUs (Intel Xeon).", "HSE06 single point with band energies (18 atoms, 3×3×3 k-mesh, bands at 2 k-points): 22 s on 16 vCPUs (Intel Xeon).", "HSE06 single point, 4 runs (cell with vacuum): from 97 s to 2.8 min (both of those: 54 atoms, 4 k-points) on 16 vCPUs (Intel Xeon), summing to 8.7 min.", "Together these used 12 vCPU-hours and 4 s of an H100.", "These runs were for 4 cuts of its faces together."]}}